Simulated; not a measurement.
{"material": "amorphous Al₂Ti₂O₇ on SiGe", "family": "amorphous insulators on silicon, germanium and other cubic channels", "design": {"channel": "SiGe", "host": "Al", "guest": "Ti", "share": 0.5, "nitrogen": 0}, "what": "one cell of amorphous Al₂Ti₂O₇", "formula": "Al20Ti20O70", "method": "Quenched from the melt with the learned potential PET-MAD, which also gave the vibrations, and relaxed with its cell in r²SCAN (our DFT code). The gap with vibrations is from one snapshot, so its difference from the gap at rest is noisy. A gap is at Γ. It passes over one filled level for every 20 anions, and up to as many empty ones that are spread over fewer than ten atoms. The optical permittivity is from r²SCAN in VASP.", "check_against_measurements": {"summary": "This method failed its check, against internal photoemission from one group on 12 channels and photoemission from seven groups on silicon. Between channels, a change in the insulator's conduction edge over the channel's valence edge was 0.68 eV off (root mean square), where 0.5 was allowed and predicting no change gives 0.70. A change of insulator was 0.69 eV off for electrons, against 0.64, and 0.87 for holes, against 0.92. Without silica, both were about twice as far off as predicting no change. Against internal photoemission, the conduction edges of insulators other than silica lay 0.5 eV too low on silicon, on average, and 0.5 eV too high on germanium. Barriers for holes were 0.7 eV too high on average, and Al₂O₃'s and HfO₂'s on silicon 0.9 to 2.3 eV too high. Nine of the alloy channels weren't compared, SiGe among them. The channel's gap, which the barrier for electrons subtracts, is unchecked, as are the density, the permittivity and the bonds.", "properties": {}}, "caveats": ["By our own rule, a cell is partly crystallised if its cations' strongest Bragg peak is over half a perfect crystal's. Glassy ones have 0.15 to 0.4 of it, and some lie between.", "The hybrid's gaps of these glasses can miss those of real films by about 2 eV either way. Silica's is 9.9 eV against a measured 8.9 (Afanas'ev and Stesmans, 2000)."], "quench_ps": 14.1, "partly_crystallised": false, "density_g_cm3": 3.017, "optical_permittivity_zz": 3.559, "gap_ev": {"r2scan": 3.486, "hse06": 4.776, "dielectric_dependent_pbe0": 5.859, "dielectric_dependent_pbe0_with_vibrations": 5.558}, "cations": {"Al": {"anions_around": 4.35, "median_bond_angstrom": 1.788}, "Ti": {"anions_around": 5.3, "median_bond_angstrom": 1.928}}, "largest_force_left_ev_angstrom": 0.049, "structure_from_learned_potential": {"lattice_angstrom": [[11.378, 0.0, 0.0], [0.0, 11.378, 0.0], [0.0, 0.0, 11.378]], "sites_fractional": [["O", 0.6666, 0.4795, 0.2765], ["O", 0.1883, 0.2849, 0.9279], ["O", 0.2504, 0.227, 0.498], ["O", 0.1382, 0.9644, 0.2094], ["O", 0.1094, 0.7554, 0.9489], ["Al", 0.8725, 0.0219, 0.9], ["O", 0.7512, 0.7731, 0.6687], ["O", 0.9944, 0.7506, 0.1643], ["O", 0.3523, 0.951, 0.6171], ["Ti", 0.9959, 0.9286, 0.182], ["O", 0.3468, 0.7701, 0.0503], ["Al", 0.3144, 0.5114, 0.1336], ["O", 0.0108, 0.2118, 0.0846], ["O", 0.9281, 0.5373, 0.1498], ["Al", 0.6899, 0.9843, 0.0431], ["O", 0.7645, 0.8629, 0.1351], ["Al", 0.387, 0.8914, 0.7589], ["Ti", 0.3126, 0.6171, 0.3973], ["Al", 0.2576, 0.0766, 0.5707], ["Ti", 0.177, 0.3325, 0.3696], ["Al", 0.7913, 0.6308, 0.6375], ["O", 0.2669, 0.1733, 0.7116], ["O", 0.2451, 0.1121, 0.0549], ["Al", 0.059, 0.8942, 0.9055], ["O", 0.1116, 0.0433, 0.6058], ["O", 0.527, 0.8075, 0.5241], ["O", 0.9266, 0.5801, 0.5759], ["O", 0.9656, 0.8721, 0.3453], ["O", 0.1851, 0.5763, 0.0663], ["O", 0.4616, 0.16, 0.0187], ["O", 0.8546, 0.3452, 0.8694], ["Al", 0.8706, 0.9828, 0.3908], ["O", 0.0696, 0.3749, 0.2568], ["O", 0.3049, 0.3549, 0.1318], ["O", 0.8629, 0.3317, 0.6107], ["O", 0.9039, 0.1153, 0.7764], ["Ti", 0.3196, 0.6014, 0.7035], ["Ti", 0.1995, 0.3074, 0.6306], ["Ti", 0.9847, 0.9694, 0.6473], ["O", 0.6939, 0.4698, 0.9859], ["Ti", 0.5956, 0.4988, 0.1061], ["O", 0.4508, 0.528, 0.0616], ["O", 0.4147, 0.1624, 0.2559], ["O", 0.0848, 0.3757, 0.506], ["O", 0.3284, 0.6314, 0.2319], ["Ti", 0.2642, 0.6992, 0.944], ["O", 0.6402, 0.2174, 0.3634], ["Al", 0.9393, 0.4301, 0.5232], ["Ti", 0.8081, 0.6987, 0.1262], ["O", 0.9479, 0.9047, 0.8012], ["O", 0.2814, 0.5477, 0.8671], ["O", 0.6272, 0.0301, 0.2035], ["O", 0.6662, 0.649, 0.1224], ["Ti", 0.1632, 0.2463, 0.0907], ["Al", 0.9739, 0.7217, 0.3205], ["O", 0.2519, 0.6519, 0.5596], ["Ti", 0.9134, 0.2721, 0.7467], ["Ti", 0.8244, 0.5023, 0.9011], ["Al", 0.543, 0.6547, 0.542], ["O", 0.133, 0.0232, 0.861], ["O", 0.8218, 0.6797, 0.3068], ["O", 0.8696, 0.4542, 0.3855], ["Ti", 0.0779, 0.6677, 0.5706], ["Ti", 0.1391, 0.466, 0.8228], ["O", 0.304, 0.758, 0.791], ["Ti", 0.2404, 0.1308, 0.874], ["O", 0.5474, 0.9323, 0.019], ["O", 0.7389, 0.9411, 0.8964], ["O", 0.6905, 0.5996, 0.5159], ["Ti", 0.6736, 0.8823, 0.7564], ["Al", 0.674, 0.3238, 0.2652], ["O", 0.1121, 0.5808, 0.7195], ["O", 0.0347, 0.8108, 0.6014], ["Al", 0.3779, 0.7852, 0.2127], ["O", 0.8197, 0.3011, 0.2048], ["O", 0.6569, 0.9941, 0.6467], ["O", 0.2853, 0.0138, 0.4213], ["Al", 0.6249, 0.9303, 0.5143], ["Al", 0.9243, 0.4132, 0.2427], ["Ti", 0.4159, 0.0092, 0.0287], ["Al", 0.3954, 0.8973, 0.4681], ["Al", 0.8752, 0.1694, 0.141], ["Al", 0.5463, 0.1105, 0.3175], ["O", 0.7946, 0.1011, 0.0279], ["O", 0.7761, 0.5495, 0.765], ["O", 0.2717, 0.4548, 0.3664], ["O", 0.0143, 0.5051, 0.9212], ["Al", 0.7508, 0.5595, 0.3761], ["O", 0.528, 0.8389, 0.781], ["O", 0.8969, 0.058, 0.2526], ["Ti", 0.0299, 0.6171, 0.0454], ["O", 0.7306, 0.9107, 0.4004], ["O", 0.8679, 0.6628, 0.9796], ["O", 0.5645, 0.3345, 0.1536], ["O", 0.457, 0.5873, 0.4354], ["Al", 0.4314, 0.2592, 0.1329], ["O", 0.8873, 0.019, 0.5354], ["O", 0.3573, 0.9983, 0.871], ["O", 0.5315, 0.7886, 0.2502], ["O", 0.971, 0.956, 0.0186], ["Ti", 0.6506, 0.8806, 0.2573], ["O", 0.188, 0.1941, 0.2654], ["O", 0.4687, 0.6085, 0.6708], ["Ti", 0.27, 0.0553, 0.2681], ["O", 0.3662, 0.947, 0.1837], ["O", 0.5177, 0.9964, 0.419], ["O", 0.0709, 0.3325, 0.7374], ["O", 0.077, 0.6509, 0.4066], ["O", 0.3321, 0.7908, 0.3716], ["O", 0.2785, 0.4301, 0.6818]]}, "structure_after_r2scan": {"lattice_angstrom": [[11.426, 0.157, 0.051], [0.157, 11.175, 0.249], [0.051, 0.249, 11.289]], "sites_fractional": [["O", 0.6611, 0.4792, 0.2762], ["O", 0.1878, 0.2907, 0.9142], ["O", 0.2508, 0.231, 0.4916], ["O", 0.1483, 0.9582, 0.2142], ["O", 0.1136, 0.746, 0.9483], ["Al", 0.8707, 0.0238, 0.9007], ["O", 0.7392, 0.7938, 0.63], ["O", 0.0006, 0.745, 0.1688], ["O", 0.3548, 0.9463, 0.6216], ["Ti", 0.0068, 0.9239, 0.1853], ["O", 0.3457, 0.785, 0.0476], ["Al", 0.3059, 0.5042, 0.1677], ["O", 0.0134, 0.2193, 0.0797], ["O", 0.9171, 0.5355, 0.1446], ["Al", 0.6891, 0.9924, 0.0481], ["O", 0.7627, 0.868, 0.1422], ["Al", 0.3935, 0.8827, 0.7637], ["Ti", 0.2954, 0.6305, 0.3989], ["Al", 0.2586, 0.0761, 0.5707], ["Ti", 0.1782, 0.3319, 0.3596], ["Al", 0.7865, 0.6442, 0.6216], ["O", 0.2646, 0.1701, 0.7062], ["O", 0.2424, 0.1077, 0.0415], ["Al", 0.0543, 0.885, 0.9023], ["O", 0.109, 0.0527, 0.5954], ["O", 0.5233, 0.7913, 0.5303], ["O", 0.9231, 0.5936, 0.5607], ["O", 0.9713, 0.8639, 0.3495], ["O", 0.1847, 0.5695, 0.0783], ["O", 0.4666, 0.1557, 0.0202], ["O", 0.8522, 0.3599, 0.87], ["Al", 0.8723, 0.9763, 0.39], ["O", 0.0628, 0.3746, 0.2574], ["O", 0.3052, 0.349, 0.1183], ["O", 0.8612, 0.3455, 0.6108], ["O", 0.9076, 0.1207, 0.7754], ["Ti", 0.3185, 0.5956, 0.7105], ["Ti", 0.1951, 0.3117, 0.6248], ["Ti", 0.9843, 0.9792, 0.6482], ["O", 0.6817, 0.4862, 0.9762], ["Ti", 0.5899, 0.5082, 0.1065], ["O", 0.4392, 0.5399, 0.084], ["O", 0.4153, 0.1649, 0.26], ["O", 0.0891, 0.3863, 0.499], ["O", 0.3124, 0.65, 0.2341], ["Ti", 0.2715, 0.6898, 0.9572], ["O", 0.6363, 0.217, 0.3702], ["Al", 0.9423, 0.4395, 0.5185], ["Ti", 0.8104, 0.7024, 0.128], ["O", 0.9387, 0.903, 0.8034], ["O", 0.2783, 0.5358, 0.8721], ["O", 0.6282, 0.0394, 0.2031], ["O", 0.6699, 0.6531, 0.1218], ["Ti", 0.167, 0.2468, 0.0794], ["Al", 0.979, 0.7111, 0.3267], ["O", 0.2531, 0.6644, 0.569], ["Ti", 0.9105, 0.2831, 0.7487], ["Ti", 0.8192, 0.5191, 0.9026], ["Al", 0.5303, 0.6341, 0.5408], ["O", 0.1378, 0.0052, 0.846], ["O", 0.8265, 0.6755, 0.309], ["O", 0.8659, 0.4488, 0.3834], ["Ti", 0.0816, 0.6713, 0.5818], ["Ti", 0.1417, 0.4521, 0.8347], ["O", 0.3111, 0.7504, 0.8011], ["Ti", 0.2383, 0.1172, 0.8654], ["O", 0.5535, 0.9249, 0.0278], ["O", 0.733, 0.9544, 0.896], ["O", 0.6829, 0.5927, 0.5129], ["Ti", 0.674, 0.8868, 0.7593], ["Al", 0.6715, 0.3216, 0.2647], ["O", 0.1076, 0.5792, 0.7214], ["O", 0.0374, 0.8181, 0.6094], ["Al", 0.3813, 0.79, 0.2136], ["O", 0.8168, 0.298, 0.2037], ["O", 0.6374, 0.9944, 0.6467], ["O", 0.2943, 0.0157, 0.4255], ["Al", 0.6412, 0.8968, 0.5267], ["Al", 0.9173, 0.4087, 0.2407], ["Ti", 0.4214, 0.0042, 0.0269], ["Al", 0.4038, 0.8932, 0.4748], ["Al", 0.8796, 0.1703, 0.1361], ["Al", 0.5473, 0.1098, 0.324], ["O", 0.7975, 0.1062, 0.0259], ["O", 0.7807, 0.5827, 0.7645], ["O", 0.2729, 0.4549, 0.3251], ["O", 0.0185, 0.5009, 0.9282], ["Al", 0.7461, 0.5561, 0.3733], ["O", 0.5358, 0.8303, 0.7924], ["O", 0.9047, 0.0547, 0.2499], ["Ti", 0.032, 0.6133, 0.0472], ["O", 0.7379, 0.8987, 0.4002], ["O", 0.8716, 0.6743, 0.9778], ["O", 0.5658, 0.3363, 0.1493], ["O", 0.4359, 0.5751, 0.4404], ["Al", 0.4361, 0.2586, 0.1292], ["O", 0.8841, 0.0204, 0.5331], ["O", 0.3643, 0.9989, 0.866], ["O", 0.5335, 0.7808, 0.2552], ["O", 0.9763, 0.9551, 0.0186], ["Ti", 0.6438, 0.8836, 0.2644], ["O", 0.1871, 0.1933, 0.2579], ["O", 0.468, 0.5903, 0.6789], ["Ti", 0.2747, 0.055, 0.2711], ["O", 0.3747, 0.952, 0.186], ["O", 0.5304, 0.9785, 0.4148], ["O", 0.0668, 0.3346, 0.7317], ["O", 0.0957, 0.6472, 0.4099], ["O", 0.3342, 0.796, 0.3768], ["O", 0.277, 0.4271, 0.6791]]}, "run_times": ["r²SCAN and HSE06 on the channel's crystal in our DFT code (8 atoms): 40 s on 16 vCPUs (AMD EPYC).", "melt, quench and vibrations of the glass with PET-MAD, 6 runs (110 atoms): 818 to 1,363 s each on 4 vCPUs (Intel Xeon).", "r²SCAN relaxation of the glass in our DFT code, 6 runs (110 atoms): 114 to 442 s each on 16 vCPUs (AMD EPYC, Intel Xeon).", "levels of the glass in our DFT code, once with HSE06 and twice with dielectric-dependent PBE0, 6 runs (110 atoms): 258 to 387 s each on 16 vCPUs (AMD EPYC, Intel Xeon).", "melt and quench of the insulator on the channel with PET-MAD, 10 runs (236 atoms): 1,101 to 1,605 s each on 16 vCPUs (AMD EPYC).", "r²SCAN relaxation of the stack in our DFT code, 10 runs (236 atoms): 175 to 924 s each on 16 vCPUs (AMD EPYC, Intel Xeon)."]}